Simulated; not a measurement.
{"formula": "LaOs2", "space_group": "P6_3/mmc", "property": "relaxed structure and ground state", "method": {"name": "PBE", "program": "VASP 6.6.1", "in_general": "The crystal is relaxed with density functional theory in VASP, a plane-wave PAW code, using PBE, a GGA functional, with spin. DFT starts from a learned potential's guess (PET-MAD or PET-OMat) where that lies near the starting structure, and from the starting structure too where the guess goes far. A few collinear magnetic orders are tried wherever a moment survives, and the relaxation keeps the starting symmetry unless such an order lowers it. All this is at 0 K, for perfectly ordered crystals, without zero-point energy, spin–orbit coupling, a Hubbard U or long-range dispersion forces. VASP gives the energies, forces and stresses, and our own optimiser moves the atoms and the cell, with the stress corrected for the finite cutoff."}, "values": {"volume_Å3_per_atom": 19.37, "density_g_per_cm3": 14.84, "formation_energy_eV_per_atom": -0.047, "band_gap_eV": 0.0, "magnetic_order": "none"}, "structure": {"cell": {"a": 5.375, "c": 9.292}, "sites": [["La", "4f", "1/3", "2/3", 0.0648], ["Os", "2a", 0, 0, 0], ["Os", "6h", 0.8308, 0.6616, 0.25]], "relaxed_in": "PBE", "starting_structure": "a calculated one from the Materials Project", "before_relaxation": {"space_group": "P6_3/mmc", "cell": {"a": 5.346, "c": 9.327}, "sites": [["La", "4f", "1/3", "2/3", 0.0651], ["Os", "2a", 0, 0, 0], ["Os", "6h", 0.8308, 0.6616, 0.25]]}}, "notes_on_the_results": {"notes": ["Relaxed LaOs₂: space group P6_3/mmc, 12 atoms in the primitive cell, 19.37 Å³ per atom, 14.84 g/cm³", "Neighbours: La has 12 Os (3 at 3.16, 6 at 3.19 and 3 at 3.30 Å) and 4 La (3 at 3.33 and 1 at 3.44 Å). Os1 has 6 Os at 2.81 Å and 6 La at 3.16 Å [icosahedron]. Os2 has 6 Os (2 at 2.65, 2 at 2.73 and 2 at 2.81 Å) and 6 La (4 at 3.19 and 2 at 3.30 Å) [icosahedron].", "Formation energy: −0.047 eV per atom, from double hcp La (space group P6_3/mmc) and hcp Os (space group P6_3/mmc).", "Magnetism: no moments. No lower state came from starting with parallel or opposed spins.", "Band gap (PBE): none, so it is a metal. The density of states at the Fermi level, averaged over about 0.1 eV, is 1.12 per eV per atom."]}, "run_times": {"this_calculation": ["VASP, PBE single point, 10 runs (12 atoms): from 51 s (144 k-points, light settings) to 3.0 min (144 k-points, spin-polarised, light settings) on 16 vCPUs, summing to 20 min.", "The learned potential PET-OMat, finite-difference Hessian to precondition DFT's relaxation (12 atoms): 10 s on 4 vCPUs (AMD EPYC).", "VASP, PBE relaxation (12 atoms, 144 k-points, 5 steps): 4.9 min on 16 vCPUs (AMD EPYC).", "VASP, PBE single point with band energies (12 atoms, 320 k-points, bands at 64 k-points): 4.4 min on 16 vCPUs (AMD EPYC).", "Together these used 7.8 vCPU-hours."]}}